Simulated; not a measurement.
{"formula": "Y3Ni", "space_group": "Pnma", "property": "plasma frequency and Fermi velocity", "method": {"name": "r²SCAN", "program": "The DFT code and BoltzTraP2 26.3.1", "known_error": "In our tests on 28 metals, its plasma frequencies missed the measured ones by 13% in the median and were mostly too high, most of all in the magnets Fe and FeSn, at 1.7 and 2.6 times the measured."}, "notes": ["BoltzTraP2 interpolated the bands from 600 irreducible k-points. The sums over the Fermi surface are at 300 K, without spin–orbit coupling. The plasma frequency is Drude's, unscreened. All electrons are taken to have one mean free path λ, which isn't calculated. Correlations that make electrons heavier are left out.", "These are the figures of the magnetic order that is given, and can change much with that order."], "caution": "The crystal's structure or ground state is in some doubt; see the notes after the results.", "values": {"plasma_frequency_eV": 1.57, "rms_fermi_velocity_1e5_m_per_s": 1.6, "resistivity_times_mean_free_path_1e-16_ohm_m2": 35.4, "lowest_plasma_frequency_eV": 1.48, "highest_plasma_frequency_eV": 1.67, "resistivity_times_mean_free_path_along_best_axis_1e-16_ohm_m2": 31.1, "resistivity_times_mean_free_path_along_worst_axis_1e-16_ohm_m2": 41.0, "spin_polarisation_of_current_percent": -12}, "structure": {"cell": {"a": 6.873, "b": 9.8, "c": 6.333}, "sites": [["Y", "4c", 0.0378, 0.25, 0.1462], ["Y", "8d", 0.1702, 0.0686, 0.6804], ["Ni", "4c", 0.3839, 0.25, 0.9436]], "relaxed_in": "r²SCAN", "starting_structure": "a calculated one from the Materials Project"}, "ground_state": {"method": "r²SCAN", "program": "dft", "energy_above_hull_meV_per_atom": 0, "magnetic_order": "ferromagnetic"}, "notes_on_the_results": {"notes": ["The plasma frequency is 1.67 eV along c, 1.57 along a and 1.48 along b, with a root mean square of 1.57.", "The resistivity times λ is 31.1 × 10⁻¹⁶ Ω m² along c, 35.5 along a and 41.0 along b, with a harmonic mean of 35.4.", "The mean plasma frequency is 1.05 eV for the majority spin and 1.18 eV for the minority spin, which add in squares. In these sums the two spins have 0.47 and 0.52 states per eV and atom, with root-mean-square velocities of 1.54 and 1.65 × 10⁵ m/s. With one relaxation time, the current's spin polarisation is 12%, in favour of the minority spin.", "The remaining notes are on the crystal's structure and ground state.", "DFT often gives a metal weak moments that the real one lacks, so this one's may not be real."]}, "run_times": {"this_property": ["r²SCAN single point with band energies, 8 runs (16 atoms, 216 k-points, spin-polarised): from 53 s (bands at 42 k-points) to 2.1 min (bands at 320 k-points) on 16 vCPUs, summing to 13 min.", "BoltzTraP2, band interpolation and Boltzmann transport, 4 runs (16 atoms): from 3 s (24 bands, 96 irreducible k-points) to 7 s (23 bands, 600 irreducible k-points) on 4 vCPUs (AMD EPYC), summing to 18 s.", "Together these used 3.4 vCPU-hours."]}}